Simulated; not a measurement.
{"formula": "CaAg4P2", "space_group": "R-3m", "property": "band gap", "method": {"name": "HSE06, without phonons or spin–orbit coupling", "program": "dft", "known_error": "In our tests HSE06 closed several narrow gaps, of up to 0.3 eV, and an optical one of 0.75 eV. A zero can also be false where the real crystal has a lower symmetry."}, "caution": "The crystal's structure or ground state is in some doubt; see the notes after the results.", "structure": {"cell": {"a": 4.437, "c": 23.173}, "sites": [["Ca", "3a", 0, 0, 0], ["Ag", "6c", 0, 0, 0.1457], ["Ag", "6c", 0, 0, 0.4227], ["P", "6c", 0, 0, 0.2591]], "relaxed_in": "r²SCAN", "starting_structure": "a guess, made by putting other elements into a structure that a learned potential had relaxed, and scaling its cell"}, "values": {"band_gap_eV": 0.0}, "ground_state": {"method": "r²SCAN", "program": "dft", "energy_above_hull_meV_per_atom": 98, "band_gap_eV": 0.0, "magnetic_order": "none"}, "notes_on_the_results": {"notes": ["The valence and conduction bands overlap, by at least 0.11 eV.", "The remaining notes are on the crystal's structure and ground state.", "The crystal's relaxation moved far from the starting structure.", "Another structure of this formula, one built by analogy with a form of CaCu₄P₂, in space group P4_2/mnm, lies 30 meV per atom below the crystal."]}, "run_times": {"this_property": ["HSE06 single point with band energies (7 atoms, 108 k-points, bands at 3 k-points): 14 s on 16 vCPUs (AMD EPYC)."]}}